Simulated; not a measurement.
{"formula": "K2YHfS4", "space_group": "P2/m", "property": "electric field gradients and quadrupole couplings", "method": {"name": "r²SCAN", "program": "dft", "known_error": "In our tests on 74 crystals, 83 quadrupole couplings of various elements lay typically 10% from the measured ones, and within 25% four times in five, though small ones can be far off."}, "notes": ["The gradients are for atoms at rest. Vzz is the tensor's principal value of largest size. A coupling is the size of eQVzz/h, for the isotope's tabulated quadrupole moment Q (Stone, IAEA, INDC(NDS)-0833, 2021). A site's number counts its element's sites in the structure's order.", "Spin–orbit coupling is left out, which can move the gradients at and beside Hf. In our tests it moved some heavy elements' by next to nothing, and Bi's in Bi₂Se₃ by over half."], "caution": "Some of these results are doubtful; see the notes after them.", "structure": {"cell": {"a": 6.737, "b": 3.858, "c": 7.664, "beta": 106.79}, "sites": [["K", "1a", 0, 0, 0], ["K", "1e", 0.5, 0.5, 0], ["Y", "1f", 0, 0.5, 0.5], ["Hf", "1g", 0.5, 0, 0.5], ["S", "2m", 0.2503, 0, 0.7032], ["S", "2n", 0.2807, 0.5, 0.3018]], "relaxed_in": "r²SCAN", "starting_structure": "a calculated one from the Alexandria database"}, "values": {"sites": {"K1": {"Vzz_1e21_V_per_m2": -2.14, "asymmetry": 0.18, "Vzz_axis": "at 44° to its shortest bond (to S)", "isotope": "39K", "quadrupole_coupling_size_MHz": 3.13, "highest_NQR_line_MHz": 1.57}, "K2": {"Vzz_1e21_V_per_m2": -2.63, "asymmetry": 0.17, "Vzz_axis": "at 44° to its shortest bond (to S)", "isotope": "39K", "quadrupole_coupling_size_MHz": 3.83, "highest_NQR_line_MHz": 1.93}, "Y": {"Vzz_1e21_V_per_m2": 1.67, "asymmetry": 0.47}, "Hf": {"Vzz_1e21_V_per_m2": 2.94, "asymmetry": 0.67, "isotope": "177Hf", "quadrupole_coupling_size_MHz": 240, "highest_NQR_line_MHz": 49.0}, "S1": {"Vzz_1e21_V_per_m2": 2.19, "asymmetry": 0.23, "isotope": "33S", "quadrupole_coupling_size_MHz": 3.67, "highest_NQR_line_MHz": 1.85}, "S2": {"Vzz_1e21_V_per_m2": -2.2, "asymmetry": 0.67, "isotope": "33S", "quadrupole_coupling_size_MHz": 3.7, "highest_NQR_line_MHz": 1.98}}}, "ground_state": {"method": "r²SCAN", "program": "dft", "energy_above_hull_meV_per_atom": 41, "magnetic_order": "none"}, "notes_on_the_results": {"notes": ["At Y, Hf, S1 and S2, a coarser mesh of k-points may change the gradient by up to a quarter, or by 0.04 × 10²¹ V/m² where it is small."]}, "run_times": {"this_property": ["r²SCAN single point with electric field gradients, 2 runs (8 atoms): 9 s (972 k-points) and 40 s (2,160 k-points) on 16 vCPUs."]}}